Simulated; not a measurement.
{"formula": "MgCu2Zn3", "space_group": "P6_3/mmc", "property": "electric field gradients and quadrupole couplings", "method": {"name": "r²SCAN", "program": "dft", "known_error": "In our tests on 74 crystals, 83 quadrupole couplings of various elements lay typically 10% from the measured ones, and within 25% four times in five, though small ones can be far off."}, "caution": "Some of these results are doubtful; see the notes after them.", "structure": {"cell": {"a": 4.242, "c": 10.756}, "sites": [["Mg", "2b", 0, 0, 0.25], ["Cu", "4f", "1/3", "2/3", 0.1276], ["Zn", "2a", 0, 0, 0], ["Zn", "4f", "1/3", "2/3", 0.6094]], "relaxed_in": "r²SCAN", "starting_structure": "a calculated one from the Alexandria database"}, "values": {"sites": null}, "ground_state": {"method": "r²SCAN", "program": "dft", "energy_above_hull_meV_per_atom": 90, "magnetic_order": "none"}, "notes_on_the_results": {"notes": ["The gradients are for atoms at rest. Vzz is the tensor's principal value of largest size, in 10²¹ V/m², and η its asymmetry. C_Q is the size of eQVzz/h, for ⁶³Cu, which has spin 3/2 and Q = −220 mb (Stone, IAEA, INDC(NDS)-0833, 2021). A site's number counts its element's sites in the structure's order. None is given as a value, since a gradient at Cu didn't settle.", "The gradient at Cu didn't settle, since its Vzz of about +0.79 changes by 0.31 on a coarser mesh of k-points.", "Vzz at other sites: Mg −0.62, Zn1 −0.20, Zn2 +4.17. Vzz at Zn1 is unsure, since it changes much with the k-points.", "At another element's site that isn't called unsure, a coarser mesh of k-points may change the gradient by up to a quarter, or by 0.04 × 10²¹ V/m² where it is small."]}, "run_times": {"this_property": ["r²SCAN single point with electric field gradients (12 atoms, 1,350 k-points): 15 s on 16 vCPUs (Intel Xeon).", "r²SCAN single point with electric field gradients (12 atoms, 720 k-points): 35 s on 4 vCPUs (Intel Xeon).", "Together these used 6.3 vCPU-minutes."]}}